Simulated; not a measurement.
{"formula": "Ca5RhAu4", "space_group": "P4/mmm", "property": "optical response and colour of a metal", "method": {"name": "r²SCAN", "program": "dft", "known_error": "In our tests on 21 metals, its reflectance near 633 nm missed the measured one by 4 percentage points in the median, but by 19 to 28 in copper, TiN and AuAl₂, and in an earlier test by 38 in VN."}, "notes": ["The spectrum is that of independent particles, without local fields or spin–orbit coupling. The free electrons' damping isn't calculated, but taken as 0.1 eV. The transitions between bands are smeared by 0.1 eV, and their lifetimes, which would smooth peaks and dips, are left out.", "A reflectance is a flat surface's at normal incidence, and the colour is that of its mirror reflection in daylight. They and ε are means over polarisations. The film is free-standing and has that mean ε, and the sunlight is AM1.5G. The sphere is far smaller than the wavelength, and a value for a range is a mean over photon energy.", "r²SCAN puts the filled d bands of Au too high, so any transitions from them begin too low, in a true metal by some tenths of an eV.", "The lowest plasmon is taken as the first energy at which ε₁ rises through zero with an ε₂ under 2, or under 5 if that zero is sharp. The strongest peak of energy loss can lie far higher. Over 8 eV ε₁ often grazes zero, so the plasmon can be many eV wide, and another zero could have counted. Its energy hasn't been tested against measurement."], "structure": {"cell": {"a": 3.557, "c": 17.897}, "sites": [["Ca", "1a", 0, 0, 0], ["Ca", "2g", 0, 0, 0.2041], ["Ca", "2g", 0, 0, 0.4093], ["Rh", "1d", 0.5, 0.5, 0.5], ["Au", "2h", 0.5, 0.5, 0.1022], ["Au", "2h", 0.5, 0.5, 0.307]], "relaxed_in": "r²SCAN", "starting_structure": "a calculated one from the Alexandria database"}, "values": {"unscreened_plasma_energy_of_free_electrons_eV": 5.52, "least_unscreened_plasma_energy_over_polarisations_eV": 5.38, "polarisation_of_plasmon_and_onset": "none, as they are those of the mean ε", "lowest_plasmon_eV": 10.86, "interband_onset_eV": null, "reflectance_percent": {"450 nm": 47, "550 nm": 54, "633 nm": 64, "650 nm": 66}, "permittivity_at_633_nm": {"ε1": -7.3, "ε2": 6.8}, "interband_ε2": {"0.5 eV": 43, "0.75 eV": 19, "1 eV": 15, "1.25 eV": 17, "1.5 eV": 12, "2 eV": 6.4, "3 eV": 5.4, "5 eV": 4.8}, "plasmonic_quality_−ε1/ε2_at_633_nm": 1.1, "colour_CIELAB": {"L*": 79, "a*": 3, "b*": 8, "C*": 9}, "sunlight_absorbed_by_an_opaque_piece_percent": 31, "daylight_through_a_10_nm_film_percent": 49, "width_of_hyperbolic_range_eV": 0.0, "absorption_of_a_small_sphere_in_water_um2_per_um3": {"400 to 700 nm": 39, "700 to 1350 nm": 5.2}, "mean_interband_ε2_from_800_to_2500_nm": 19}, "ground_state": {"method": "r²SCAN", "program": "dft", "energy_above_hull_meV_per_atom": 48, "magnetic_order": "none"}, "notes_on_the_results": {"notes": ["The free electrons' plasma energy is 5.52 eV (5.4 across c and 5.8 along c). The mean ε₁ first rises through zero at 3.93 eV, but with an ε₂ of 4.0 that is too damped to count as a plasmon. With such a loss a zero counts only if its width is under a fifth of its energy, and this one's width is 3.45 eV. The lowest zero that is sharp, or has little loss, is the plasmon at 10.86 eV. By axis, the lowest plasmons are: none under 8 eV (a zero at 4.27 eV is too damped) across c and 3.90 eV along c.", "Up to 8 eV, the mean ε₂ of the transitions between bands has a local peak of 5.5 at 5.2 eV. It is already over 1 at 0.3 eV, the lowest energy that is looked at, so no onset is given. A clear window, in which it stays under 1 just above the plasmon, is looked for only where the plasmon lies under 5 eV.", "At 633 nm, by axis, ε is −5.3 + 6.8i across c and −11 + 6.9i along c. Depending on the polarisation, it reflects 58% across c and 75% along c, a contrast of 17 points.", "Between 0.5 and 5 eV, a small sphere of it in water absorbs with its most prominent peak at 3.72 eV, where its cross-section for each volume is 67 μm² per μm³ and ε is −1.0 + 3.6i for the polarisation that absorbs most. The sphere's plasmon needs ε₁ near −3.5 and a small ε₂.", "From 5.29 eV to 5.83 eV, ε₁ is negative for one polarisation and positive for another, and that is the widest of several such stretches. But to count as hyperbolic it has to be larger in size than ε₂ in both, and no such range is 0.05 eV wide. Within that stretch it comes nearest at 5.39 eV, where ε is 0.42 + 5.2i across c and −0.41 + 5.3i along c."]}, "run_times": {"this_property": ["r²SCAN single point with independent-particle optics (10 atoms, 288 k-points, 168 bands, k·p interpolation between the k-points): 2.6 min on 4 vCPUs (AMD EPYC)."]}}